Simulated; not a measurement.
{"formula": "Sr4Fe3MoO12", "space_group": "P4/mmm", "property": "orbital make-up of the electronic states", "method": {"name": "r²SCAN+U (U = 2.5 eV on Fe and 2.7 eV on Mo), with Löwdin's projections of the states", "program": "our DFT code", "known_error": "In our tests on eleven compounds of Cr to Ni, VASP's U, which acts on other orbitals than our DFT code's, gave the d states 1 to 9 points more of the valence edge, in one made the lowest empty state another band's, and moved the d states' centre up by up to 0.4 eV and the anion's p down by up to 0.6 in the five where those were compared, while another choice of orbitals often changes a share by 10 to 60% of itself."}, "notes": ["Our DFT code projects the states on free atoms' orbitals, made orthogonal by Löwdin's method, and our own script averages over energy, so counts and shares are approximate.", "A shell's centre is the mean energy of the middle 80% of its filled states, over all its element's atoms, and its marks are the means around their 10% and 90% points. Its count includes its share of the bonds, so a formally empty shell has one too.", "What a shell has below the lowest energy that is counted, as in the 2s bands of N, O and F, is left out, so its count can be short.", "Energies are from the valence-band top, and states are counted down to −12 eV. A shell may have gaps between its marks, so its centre is a mean and needn't be a level. Weight in a distant band can pull a mark far out, and the centre too.", "The U lowers the filled states of the shell that it acts on and raises the empty ones, so these figures depend on its size.", "The shares of the highest filled and the lowest empty state are means over any states that are degenerate with them. Those within 0.3 eV can differ, since a flatter band nearby can outweigh that state.", "The rest of the states lies in shells that aren't named, such as most elements' outer s, or in no orbital, as between the atoms. Most metals' empty p shells aren't projected on, so their neighbours' counts and shares take in part of that weight.", "The empty d shell of Sr is projected on for the shares, and not for the counts.", "The d shell of Sr is wide enough to take in part of the neighbours' states, so its weight in the filled states can be too high.", "The remaining notes are on the crystal's structure and ground state.", "In our tests on oxides, the gap in r²SCAN with a U missed measured ones by 0.5 eV on average, and was about as often too wide as too narrow.", "r²SCAN+U can choose the wrong magnetic order, or give one to a crystal that really has none."], "caution": "The crystal's structure or ground state is in some doubt; see the notes after the results.", "values": {"filled_shells": {"Fe 3d": {"electrons_per_atom": 5.6, "centre_eV": -6.03, "lower_mark_eV": -7.4, "upper_mark_eV": -2.2}, "Mo 4d": {"electrons_per_atom": 3.3, "centre_eV": -5.46, "lower_mark_eV": -6.8, "upper_mark_eV": -3.8}, "O 2p": {"electrons_per_atom": 5.1, "centre_eV": -2.94, "lower_mark_eV": -5.9, "upper_mark_eV": -1.1}}, "shares_within_0.3_eV_of_the_valence_band_top_percent": {"O 2p": 75, "Fe 3d": 20, "the rest": 4}, "shares_within_0.3_eV_of_the_conduction_band_bottom_percent": {"O 2p": 61, "Fe 3d": 31, "the rest": 7}, "shares_of_the_highest_filled_state_percent": {"O 2p": 73, "Fe 3d": 22, "the rest": 5}, "shares_of_the_lowest_empty_state_percent": {"O 2p": 48, "Fe 3d": 41, "the rest": 11}, "other_spins_edge_below_the_valence_band_top_eV": 0.28, "other_spins_edge_above_the_conduction_band_bottom_eV": 0.91, "top_and_bottom_have_opposite_spins": false}, "structure": {"cell": {"a": 5.517, "c": 7.929}, "sites": [["Sr", "4i", 0, 0.5, 0.236], ["Fe", "1a", 0, 0, 0], ["Fe", "1b", 0, 0, 0.5], ["Fe", "1c", 0.5, 0.5, 0], ["Mo", "1d", 0.5, 0.5, 0.5], ["O", "2g", 0, 0, 0.2476], ["O", "2h", 0.5, 0.5, 0.2606], ["O", "4j", 0.2577, 0.2577, 0], ["O", "4k", 0.2565, 0.2565, 0.5]], "relaxed_in": "r²SCAN+U (U = 2.5 eV on Fe and 2.7 eV on Mo)", "starting_structure": "a calculated one from the Materials Project"}, "ground_state": {"method": "r²SCAN+U", "program": "our DFT code", "energy_above_hull_meV_per_atom": 8, "magnetic_order": "ferrimagnetic"}, "notes_on_the_results": {"notes": ["The remaining notes are on the crystal's structure and ground state.", "The electrons with a U may settle in several states, and this is the lowest that a search found in this cell."]}, "run_times": {"this_property": ["Our DFT code, r²SCAN+U single point with density of states, 2 runs (20 atoms, 144 k-points, 700-point k-mesh for the density of states, spin-polarised): 45 to 63 s each on 16 vCPUs (AMD EPYC).", "Of these, the runs added for the analysis of the shells (methods run: r²SCAN+U) used 12 vCPU-minutes.", "Of these, the runs added for the analysis of the band edges (methods run: r²SCAN+U) used 17 vCPU-minutes.", "A calculation may also rest on runs that weren't added for it."]}}